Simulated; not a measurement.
{"formula": "Cu2FeSn3S8", "space_group": "R-3m", "property": "infrared spectrum", "method": {"name": "r²SCAN+U (U = 2.5 eV on Fe), from the harmonic vibrations at Γ and the Born charges, with those charges from Berry phases, and with the electronic permittivity in PBEsol+U (U = 3.5 eV on Fe)", "program": "dft", "known_error": "In our tests of r²SCAN on 200 measured infrared and Raman lines of 41 crystals, half of the frequencies were within 1.6% and nine in ten within 7%, soft ones worst, but no intensity was compared with a measurement; none of those tests was on a magnet or was in r²SCAN+U."}, "notes": ["By symmetry, the optical modes are 4A1g + 5Eg, seen in Raman spectra alone; 6A2u + 8Eu, seen in infrared spectra alone; and 2A1u + A2g, seen in neither.", "Only a few kinds of bond are examined in naming a mode's motion, so it may also stretch others.", "The magnetic order has less symmetry than the atoms, and the modes are averaged over its domains, so any splitting that it causes is left out.", "The lines are at their harmonic, transverse frequencies. Stability away from Γ wasn't calculated. Intensities are areas, averaged over directions and for a mole of the formula as it's written. A relative one has the largest as 100, and is null where symmetry forbids the line. Brackets give the direction of the field that is absorbed. Only the main shares of the kinetic energy are given.", "HSE06, or a U, can also open a gap in a crystal that is really a metal, and an insulator's response then doesn't apply to it.", "The remaining notes are on the crystal's structure and ground state.", "A non-collinear magnetic order, of which none was calculated, may be lower.", "r²SCAN can give a metal moments that are too large, or that the real one lacks, and can choose the wrong order."], "caution": "Some of these results are doubtful; see the notes after them.", "values": {"infrared_active_lines": 14, "strongest_line_cm-1": 228, "its_intensity_km_per_mol": 2268, "total_intensity_km_per_mol": 4027, "highest_polar_longitudinal_frequency_cm-1": 358, "lines": [{"frequency_cm-1": 68, "symmetry": "A1u", "relative_intensity": null, "raman_active": false, "kinetic_energy": "Sn 86%"}, {"frequency_cm-1": 72, "symmetry": "Eu (⊥ c)", "relative_intensity": 0, "raman_active": false, "kinetic_energy": "Sn 74%"}, {"frequency_cm-1": 76, "symmetry": "A2u (∥ c)", "relative_intensity": 0, "raman_active": false, "kinetic_energy": "Cu 77%"}, {"frequency_cm-1": 79, "symmetry": "A1g", "relative_intensity": null, "raman_active": true, "kinetic_energy": "Cu 99%"}, {"frequency_cm-1": 95, "symmetry": "Eu (⊥ c)", "relative_intensity": 5, "raman_active": false, "kinetic_energy": "Cu 44%, Sn 43%"}, {"frequency_cm-1": 109, "symmetry": "Eg", "relative_intensity": null, "raman_active": true, "kinetic_energy": "Cu 87%"}, {"frequency_cm-1": 114, "symmetry": "Eu (⊥ c)", "relative_intensity": 0, "raman_active": false, "kinetic_energy": "Sn 50%, Fe 40%"}, {"frequency_cm-1": 161, "symmetry": "A2u (∥ c)", "relative_intensity": 1, "raman_active": false, "kinetic_energy": "Sn 41%, Fe 30%, S 22%"}, {"frequency_cm-1": 180, "symmetry": "Eu (⊥ c)", "relative_intensity": 2, "raman_active": false, "kinetic_energy": "Cu 36%, Sn 35%, Fe 20%"}, {"frequency_cm-1": 196, "symmetry": "Eg", "relative_intensity": null, "raman_active": true, "kinetic_energy": "S 98%"}, {"frequency_cm-1": 207, "symmetry": "A2g", "relative_intensity": null, "raman_active": false, "kinetic_energy": "S 100%"}, {"frequency_cm-1": 214, "symmetry": "Eg", "relative_intensity": null, "raman_active": true, "kinetic_energy": "S 97%"}, {"frequency_cm-1": 215, "symmetry": "A2u (∥ c)", "relative_intensity": 2, "raman_active": false, "kinetic_energy": "Sn 50%, Fe 45%"}, {"frequency_cm-1": 228, "symmetry": "Eu (⊥ c)", "relative_intensity": 100, "raman_active": false, "kinetic_energy": "S 75%, Sn 22%"}, {"frequency_cm-1": 243, "symmetry": "A2u (∥ c)", "relative_intensity": 27, "raman_active": false, "kinetic_energy": "S 69%, Sn 23%"}, {"frequency_cm-1": 244, "symmetry": "Eu (⊥ c)", "relative_intensity": 10, "raman_active": false, "kinetic_energy": "S 78%"}, {"frequency_cm-1": 250, "symmetry": "A1g", "relative_intensity": null, "raman_active": true, "kinetic_energy": "S 100%"}, {"frequency_cm-1": 260, "symmetry": "A1u", "relative_intensity": null, "raman_active": false, "kinetic_energy": "S 86%"}, {"frequency_cm-1": 269, "symmetry": "Eg", "relative_intensity": null, "raman_active": true, "kinetic_energy": "S 93%"}, {"frequency_cm-1": 294, "symmetry": "A1g", "relative_intensity": null, "raman_active": true, "kinetic_energy": "S 100%"}, {"frequency_cm-1": 296, "symmetry": "Eu (⊥ c)", "relative_intensity": 7, "raman_active": false, "kinetic_energy": "S 92%"}, {"frequency_cm-1": 304, "symmetry": "A2u (∥ c)", "relative_intensity": 14, "raman_active": false, "kinetic_energy": "S 70%, Sn 28%"}, {"frequency_cm-1": 313, "symmetry": "Eg", "relative_intensity": null, "raman_active": true, "kinetic_energy": "S 98%"}, {"frequency_cm-1": 327, "symmetry": "Eu (⊥ c)", "relative_intensity": 7, "raman_active": false, "kinetic_energy": "S 77%, Sn 16%", "motion": "stretches Cu–S"}, {"frequency_cm-1": 356, "symmetry": "A1g", "relative_intensity": null, "raman_active": true, "kinetic_energy": "S 100%", "motion": "stretches Cu–S"}, {"frequency_cm-1": 357, "symmetry": "A2u (∥ c)", "relative_intensity": 2, "raman_active": false, "kinetic_energy": "S 94%", "motion": "stretches Cu–S"}]}, "structure": {"cell": {"a": 7.367, "c": 17.865}, "sites": [["Cu", "6c", 0, 0, 0.3855], ["Fe", "3a", 0, 0, 0], ["Sn", "9d", 0.5, 0, 0.5], ["S", "6c", 0, 0, 0.2515], ["S", "18h", 0.1584, 0.8416, 0.0823]], "relaxed_in": "r²SCAN", "starting_structure": "a calculated one from the Materials Project"}, "ground_state": {"method": "r²SCAN", "program": "dft", "energy_above_hull_meV_per_atom": 6, "magnetic_order": "antiferromagnetic"}, "notes_on_the_results": {"notes": ["In r²SCAN the gap is under 0.3 eV, so the crystal was relaxed again in r²SCAN+U, with a U of 2.5 eV on Fe. These results are for that crystal, and the structure that is given is the one from which it began. The new cell is 0.4% larger, and its gap on the k-mesh is 0.68 eV. HSE06 gave no electronic permittivity. The response to a field didn't converge with the k-points of our usual mesh, and no finer one was run. So PBEsol stood in for HSE06, with a U of 3.5 eV on Fe. In our tests PBEsol+U's value was 8 to 34% above HSE06's in seven magnets, and 81% in one with a narrow gap, so it doesn't compare well with another crystal's in HSE06.", "The Born charges, as means over directions and each element's atoms, are 0.44 for Cu, 1.94 for Fe, 3.99 for Sn and −1.85 for S. A line's dipole needn't follow from the mean Born charges, since their principal values run from 1.61 to 2.60 for Fe, from 3.08 to 5.21 for Sn and from −2.34 to −1.48 for S.", "The crystal has no gap in r²SCAN, and a separate run found one of 1.15 eV in HSE06. That gap is without spin–orbit coupling, which could narrow or close it.", "The remaining notes are on the crystal's structure and ground state.", "In its magnetic order, a distortion shifts atoms by up to 0.02 Å, which is averaged out in the structure that is given.", "The ground state's bands, in r²SCAN, touch or overlap only slightly, and that functional can close a real gap."]}, "run_times": {"this_property": ["r²SCAN+U single point, 4 runs (28 atoms, spin-polarised): from 12 s (24 k-points) to 42 s (120 k-points) on 16 vCPUs, summing to 1.8 min.", "r²SCAN+U search for the lowest filling of the orbitals (28 atoms, 4 k-points, spin-polarised, light settings): 5.8 min on 4 vCPUs (Intel Xeon).", "r²SCAN+U relaxation (28 atoms, 32 k-points, spin-polarised, 6 steps): 41 s on 16 vCPUs (AMD EPYC).", "r²SCAN+U single point with band energies, 2 runs (28 atoms, 75 k-points, spin-polarised): 78 s (bands at 48 k-points) and 2.0 min (bands at 91 k-points) on 16 vCPUs (Intel Xeon).", "r²SCAN+U finite-difference Γ-point phonons with their ground state (28 atoms, 75 k-points, spin-polarised): 78 min on 16 vCPUs (Intel Xeon).", "r²SCAN+U single point with Berry-phase polarisation, 26 runs (28 atoms, 5×5×5 k-mesh, spin-polarised): 60 s to 10 min each on 16 vCPUs, summing to 2.1 h.", "HSE06 single point (28 atoms, 18 k-points, spin-polarised): 17 min on 16 vCPUs (AMD EPYC).", "HSE06 DFPT permittivity and Born charges with their ground state (28 atoms, 18 k-points, spin-polarised): 76 min on 32 vCPUs (Intel Xeon).", "PBEsol+U single point, 2 runs (28 atoms, 24 k-points, spin-polarised): 41 to 44 s each on 4 vCPUs (Intel Xeon).", "PBEsol+U single point (28 atoms, 75 k-points, spin-polarised): 32 s on 16 vCPUs (Intel Xeon).", "PBEsol+U search for the lowest filling of the orbitals (28 atoms, 4 k-points, spin-polarised, light settings): 2.9 min on 4 vCPUs (Intel Xeon).", "PBEsol+U single point with band energies, 2 runs (28 atoms, 75 k-points, spin-polarised): 22 s (bands at 48 k-points) and 92 s (bands at 91 k-points) on 16 vCPUs.", "PBEsol+U DFPT permittivity and Born charges with their ground state (28 atoms, 75 k-points, 324-point k-mesh for the density and further k-points of its own for the field's response, spin-polarised): 34 min on 32 vCPUs (Intel Xeon).", "Together these used 121 vCPU-hours."]}}